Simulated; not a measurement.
{"formula": "CrHBr4", "space_group": "C2/c", "property": "effective masses", "method": {"name": "r²SCAN+U+rVV10 without spin–orbit coupling or phonons, as the bare bands' conductivity masses, averaged over each edge's carriers at 300 K", "program": "The DFT code and BoltzTraP2 26.3.1"}, "notes": ["A carrier's mass is the harmonic mean over directions.", "The distance to the next band is the least at one k-point, among the states within 0.1 eV of the edge.", "A density-of-states mass is that of one band with both spins which would hold as many carriers.", "The moments are held in their order, which a real crystal may have lost at 300 K. Another order, even of nearly the same energy, can halve or double a heavy mass.", "These masses can depend strongly on the U, and with the same U two codes differed by a quarter in one of our tests. Real carriers in such a crystal may hop as small polarons, which are left out.", "Coordinates of k are in the reciprocal axes of the conventional cell.", "The remaining notes are on the crystal's structure and ground state.", "In our tests on five chlorides and bromides, the gap in r²SCAN with a U was up to 1.5 eV too narrow.", "r²SCAN+U+rVV10 can choose the wrong magnetic order, or give one to a crystal that really has none."], "caution": "Some of these results are doubtful; see the notes after them.", "values": {"electron_mass_mₑ": 3.2, "electron_masses_by_direction_mₑ": {"along [101]": 1.3, "at 3° from [10−1]": 13, "along b": 18}, "electron_mass_within_layers_mₑ": 2.3, "electron_density_of_states_mass_mₑ": 4.0, "effective_density_of_conduction_states_at_300_K_per_cm3": 2e+20, "conduction_bottom_at": "zone-boundary point k = (0, 1, 0)", "distance_to_the_next_conduction_band_of_its_spin_eV": 0.0, "distance_to_the_conduction_bottom_of_the_other_spin_eV": 1.3, "hole_mass_mₑ": 4.4, "hole_masses_by_direction_mₑ": {"at 16° from [101]": 2.7, "at 12° from [10−1]": 3.8, "along b": 22}, "hole_mass_within_layers_mₑ": 3.2, "hole_density_of_states_mass_mₑ": 4.6, "effective_density_of_valence_states_at_300_K_per_cm3": 2.5e+20, "valence_top_at": "near k = (0.03, 0.08, −0.46)", "distance_to_the_next_valence_band_of_its_spin_eV": 0.0, "distance_to_the_valence_top_of_the_other_spin_eV": 0.2}, "structure": {"cell": {"a": 5.967, "b": 17.677, "c": 6.39, "beta": 93.62}, "sites": [["Cr", "4e", 0, 0.0508, 0.25], ["H", "4e", 0, 0.6457, 0.25], ["Br", "8f", 0.2337, 0.0498, 0.5886], ["Br", "8f", 0.2471, 0.1529, 0.1117]], "relaxed_in": "r²SCAN+U+rVV10 (U = 1 eV on Cr)", "starting_structure": "a calculated one from the Alexandria database"}, "ground_state": {"method": "r²SCAN+U+rVV10", "program": "dft", "energy_above_hull_meV_per_atom": 59, "magnetic_order": "ferromagnetic", "kind_of_order_is_decided_in_this_method": false}, "notes_on_the_results": {"notes": ["HSE06 puts the valence top at Γ, so the holes' masses may differ from these.", "The remaining notes are on the crystal's structure and ground state.", "The magnetic order is undecided, since the lowest states are too close to rank with confidence.", "The gap depends on the order: in r²SCAN+U+rVV10 and on the same k-points, another state, with opposed spins and no net moment, has a gap that is 0.22 eV wider."], "on_the_method": {"known_error": "We have no test on magnets or on bands as narrow as its electrons' and holes', whose masses depend strongly on the functional and the U, and whose real carriers often hop as small polarons."}}, "run_times": {"this_property": ["r²SCAN+U+rVV10 single point with band energies, 6 runs (12 atoms, 144 k-points, spin-polarised): from 15 s (bands at 1 k-point) to 42 s (bands at 320 k-points) on 16 vCPUs (Intel Xeon), summing to 3.3 min.", "BoltzTraP2, band interpolation and Boltzmann transport (12 atoms, 12 bands, 584 irreducible k-points): 10 s on 4 vCPUs (Intel Xeon).", "Together these used 54 vCPU-minutes."]}}